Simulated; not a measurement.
{"formula": "InTe", "space_group": "P4/m", "property": "relaxed structure and formation energy", "method": {"name": "r²SCAN+rVV10", "program": "dft"}, "notes": ["A learned potential took the relaxation's first steps, and DFT finished it. No distortion of lower symmetry was looked for, except any that an order of spins or orbitals brings, so the crystal may be unstable against one.", "The values with spin–orbit coupling rest on a further run, with no atom moved. All the others leave it out.", "The hull is built from a list of measured and predicted phases of these elements, in the same method. Most of those were relaxed by a learned potential and then loosely by DFT, which in a few left the potential's cell as it was.", "The states at the Fermi level are averaged over about 0.1 eV.", "A label such as In1 counts that element's sites, in the structure's order.", "The formation energy is relative to fcc In and trigonal Te."], "structure": {"cell": {"a": 11.716, "c": 4.241}, "sites": [["In", "4j", 0.0323, 0.3863, 0], ["In", "4k", 0.2639, 0.6115, 0.5], ["Te", "4j", 0.2744, 0.4105, 0], ["Te", "4k", 0.0494, 0.7501, 0.5]], "relaxed_in": "r²SCAN+rVV10", "before_relaxation": {"source": "a calculated one from the Alexandria database", "space_group": "P4/m", "cell": {"a": 11.97, "c": 4.308}, "sites": [["In", "4j", 0.0336, 0.3878, 0], ["In", "4k", 0.2652, 0.6146, 0.5], ["Te", "4j", 0.2738, 0.4142, 0], ["Te", "4k", 0.0478, 0.7461, 0.5]]}}, "values": {"formation_energy_eV_per_atom": -0.31, "energy_above_hull_meV_per_atom": 128, "cohesive_energy_eV_per_atom": 2.89, "band_gap_eV": 0.0, "states_at_fermi_level_per_eV_per_atom": 0.26, "unenhanced_sommerfeld_coefficient_mJ_per_K2_per_mol_of_atoms": 0.62, "density_g_per_cm3": 5.53, "volume_Å3_per_atom": 36.38, "magnetic_order": "none", "formation_energy_with_spin_orbit_eV_per_atom": -0.306, "band_gap_with_spin_orbit_eV": 0.0, "states_at_fermi_level_with_spin_orbit_per_eV_per_atom": 0.27, "dimensions_of_bonding": 3, "is_polar": false, "nearest_neighbours_Å": {"In–In": 2.77, "In–Te": 2.82}, "neighbours": {"In1": "1 In at 2.77 Å and 3 Te (2 at 2.82 and 1 at 2.85 Å) [InTe₃, with angles of 97 and 113°]", "In2": "5 Te (1 at 2.99, 2 at 3.04 and 2 at 3.17 Å) [InTe₅ square pyramid]", "Te1": "5 In (1 at 2.85, 2 at 3.04 and 2 at 3.17 Å)", "Te2": "3 In (2 at 2.82 and 1 at 2.99 Å)"}, "lowest_mixture_of_other_formulas": [{"formula": "In4Te3", "space_group": "Pnnm", "share_of_atoms": 0.553, "formation_energy_eV_per_atom": -0.377, "structure_is_from": "the Materials Project"}, {"formula": "In7Te10", "space_group": "R32", "share_of_atoms": 0.447, "formation_energy_eV_per_atom": -0.424, "structure_is_from": "the Materials Project"}], "energy_above_that_mixture_meV_per_atom": 88}, "measured": ["Measured on InTe (tetragonal TlSe-type, I4/mcm): band gap 0.4 eV (77 K, scanning tunnelling spectroscopy).", "Measured on InTe (I4/mcm): band gap 0.22 eV (polycrystal, optical absorption).", "Measured on InTe (I4/mcm): density 6.29 g/cm³ (298 K).", "Measured on InTe (tetragonal, I4/mcm): density 6.29 g/cm³.", "Measured on InTe (I4/mcm): formation enthalpy -17.2 kcal/mol (298 K).", "Measured on InTe (I4/mcm): formation enthalpy -71.2 kJ/mol (298.15 K, direct synthesis in a calorimetric bomb).", "Measured on InTe (Fm-3m): volume 29.22 Å³/atom (diffraction)."], "notes_on_the_results": {"notes": ["Through its 3 Te, In1 shares corners with 8 In (In–Te–In 89 to 112°). Through its 5 Te, In2 shares edges with 4 In, and corners with 10 In (In–Te–In 89 to 155°).", "The crystal lies 128 meV per atom above another structure of this formula, one built by analogy with a form of InSe, in space group R3m. That structure has a formation energy of −0.439 eV per atom and 35.7 Å³ per atom, and is listed with 4 atoms in its primitive cell. On its own mesh of k-points, that structure's gap is 0.7 eV in r²SCAN+rVV10 (a full calculation, which looks between those k-points, may find it up to 1 eV narrower, or closed).", "No moments survive from a start with parallel spins.", "Its electrons could fill whole bands, but these overlap the next by at least 1.36 eV."], "on_the_method": {"known_error": "On compounds with a large volume per atom in our tests, it missed measured formation enthalpies by 0.06 eV per atom and volumes by 1.7% on average. Its competing phases and elements may have used any of our builds. Put on one zero, their energies agreed within 0.13 meV per atom in nine of ten, but about one magnetic run in fifty ended in another state."}}, "run_times": {"relaxation_and_ground_state": ["The learned potential PET-MAD, first guess at the structure, which DFT may not use (16 atoms): 5 s on 4 vCPUs (AMD EPYC).", "r²SCAN+rVV10 single point (16 atoms, 16 k-points, spin-polarised): 18 s on 4 vCPUs (Intel Xeon).", "r²SCAN+rVV10 single point, 2 runs (16 atoms, 81 k-points, light settings): 7 s and 18 s (spin-polarised) on 16 vCPUs (Intel Xeon).", "r²SCAN+rVV10 relaxation, 2 runs (16 atoms): 22 s (144 k-points, 4 steps) and 24 s (80 k-points, 7 steps) on 16 vCPUs (Intel Xeon).", "r²SCAN+rVV10 single point with band energies (16 atoms, 80 k-points, bands at 72 k-points): 20 s on 16 vCPUs (Intel Xeon).", "r²SCAN+rVV10 single point with density of states (16 atoms, 32 k-points, 256-point k-mesh for the density of states): 24 s on 16 vCPUs (Intel Xeon).", "r²SCAN+rVV10+SOC single point with density of states (16 atoms, 32 k-points, 256-point k-mesh for the density of states): 39 s on 16 vCPUs (Intel Xeon).", "Together these used 43 vCPU-minutes."]}}